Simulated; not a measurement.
{"step": "RhO(MeCp)* → RhO* + (MeCp)*", "abbreviations": {"MeCp": "methylcyclopentadienyl, C6H7"}, "face": "Rh(211)", "about": "Part of a network of reactions for the thermal atomic layer deposition of Rh on itself. The slab was cut from the crystal at rev-vdW-DF2's lattice (a = 3.811 Å), and is 8.4 Å thick, with its lowest 50% of atoms held. It has (111) terraces three atoms wide, between (100) steps. In rev-vdW-DF2's tests of this slab with Cl, CO and an adatom, a finer k-mesh than the energies' moved an energy of adsorption by up to 0.02 eV (1.3%), a wider cell (where the site was the same) by 0.006 eV (0.4%), and more held layers by 0.03 eV (1.7%), where the percentages are of those energies' mean size. The clean slab has no moment in rev-vdW-DF2, but r²SCAN+rVV10 has a magnetic state that is 2 meV an atom lower, which isn't used.", "method": "Plane-wave PAW DFT in our DFT code. rev-vdW-DF2 made the structures and vibrations, from starts that learned potentials proposed, and r²SCAN+rVV10, optB88-vdW and RPBE are single points on those structures. optB88-vdW is close kin to rev-vdW-DF2, so their agreement shows little, and RPBE has no dispersion, so it binds large fragments too weakly. A star marks what is adsorbed. Each fragment is alone in its cell on a clean face, where a film that grows is crowded and rough. Energies are electronic, with no zero-point energy unless they say so. The slab is Rh72, with its lowest 36 atoms held, in a cell of 1.07 nm² by 25 Å, with a dipole correction. Its k-mesh is 2×2 shifted for structures and 3×3 for energies, which are extrapolated from a Gaussian smearing of 0.2 eV. Each energy had a search for lower electronic states. rev-vdW-DF2's also tested for a magnet, and the other methods have spin only where it found one. Wavenumbers are with the slab held still, so by the reduced mass the stretch of a bond to one of its atoms is too low, by up to about half where that atom is much the lighter. Reactants and products are each at their lowest found, and apart, from runs that aren't among those timed here. Atoms count as bonded within 1.22 times the sum of their covalent radii plus 0.1 Å, and hollows of different stacking aren't told apart.", "search": "The learned potential PET-MAD began 64 scans, and refined the lowest, which it also tried at 24 other places. Another learned potential climbed from 32 copies of the lowest tops. A second search began from a low pose of RhO(MeCp)* that DFT had relaxed. DFT tried 4 of the lowest paths, and a lower one may exist. Moves between sites and conformers are taken to be faster than the step. One calculator jumped between all these structures, which is the likely cause of any warning on its trajectory's energy.", "known_errors": ["Against 15 barriers of small molecules on Ru, Rh, Ir and NiAl, derived from measurements (three are those of functionals that match molecular beams, one of them RPBE), the mean absolute error was 0.41 eV (46% of the mean size) in rev-vdW-DF2, 0.50 (55%) in r²SCAN+rVV10, 0.35 (39%) in optB88-vdW and 0.16 (18%) in RPBE. On average rev-vdW-DF2 put the 7 from the gas 0.56 eV (77%) too low, the 5 splittings on the surface 0.29 eV (31%) too low and the 3 recombinations 0.28 eV (22%) too high. In rev-vdW-DF2, 29 differences between them of over 0.2 eV (0.87 on average) were 58% off, and 86% had the right sign. So rev-vdW-DF2 missed our pass mark (0.2 eV and 25%, with differences under 50% off and 85% right in sign). RPBE met it. Trends between faces are barely tested. No measured case had a halogen, a precursor or a large ligand, or was on Mo or a silicide.", "In all 26 whole reactions that were checked against tabulated enthalpies (of metal halides, carbonyls and RuO₄), all four methods put the way from the gaseous precursor to the film too far uphill, by a mean 1.6 to 1.9 eV a molecule (47% to 57% of the mean size). Their spread doesn't show this error, and how it's shared among the steps is unknown.", "A random 162 steps were searched again on PET-MAD alone, about three times as hard and from another seed. In rev-vdW-DF2 its top was over 0.1 eV lower (about 14% of a typical barrier) in 24, and that much higher in 11. Only 10 of the lower ones were converged saddles that lead to the products, and those were at most 0.5 eV lower.", "As a test of the program alone, VASP made r²SCAN+rVV10 single points on the same structures for 1099 steps of smaller fragments without spin. Its barriers differed from our DFT code's by a mean 0.004 eV (0.6% of their mean size), and by at most 0.03."], "outcome": "The top is a saddle that was converged on DFT's forces, with a negative curvature along its mode. DFT relaxations from its two sides gave the structures before and after it. Those could stop at 0.05 eV/Å, so either may be a shelf and no true minimum. The Rh–C distance is already 2.66 Å in the minimum before this saddle, as such a bond is stretched in the reactant too.", "reaction_energy_eV": {"rev-vdW-DF2": -0.26, "r²SCAN+rVV10": -0.18, "optB88-vdW": -0.28, "RPBE": -0.54, "range": "0.36 eV, 114% of their mean size (0.10 eV without RPBE)", "signs": "agree"}, "in_rev-vdW-DF2": {"apart": {"RhO(MeCp)*": "Rh to 5 Rh; C to 1 Rh (×4); C to 2 Rh; O to 2 Rh", "RhO*": "Rh to 5 Rh; O to 2 Rh", "(MeCp)*": "C to 1 Rh (×5)"}, "along_the_path": {"before": {"eV_against_the_top_on_the_structures_mesh": -0.01, "parting_Rh1–C2_Å": 2.66, "bonded": "Rh to 5 Rh; C to 1 Rh (×4); C to 2 Rh; O to 2 Rh"}, "top": {"eV_against_the_top_on_the_structures_mesh": 0.0, "parting_Rh1–C2_Å": 2.76, "bonded": "Rh to 5 Rh; C to 1 Rh (×5); O to 2 Rh"}, "after": {"eV_against_the_top_on_the_structures_mesh": -0.21, "parting_Rh1–C2_Å": 3.37, "bonded": "Rh to 5 Rh; C to 1 Rh (×5); O to 2 Rh"}}, "at_the_top": {"bonds_to_the_slab_Å": {"Rh1–Rh(s)": [2.54, 2.58, 2.58, 2.65, 2.66], "C6–Rh(s)": [2.19], "C7–Rh(s)": [2.52], "C9–Rh(s)": [2.08], "C11–Rh(s)": [2.43], "C13–Rh(s)": [2.12], "O15–Rh(s)": [1.99, 2.01]}, "own_bonds_Å": {"Rh1–H4": 1.99, "C2–C6": 1.5, "C6–C7": 1.45, "C7–C9": 1.45, "C9–C11": 1.45, "C6–C13": 1.49, "C11–C13": 1.44, "Rh1–O15": 2.02}, "bader_charge_e": -0.65, "bader_charges_e": {"Rh1": 0.25, "C2": 0.01, "C6": -0.05, "C7": -0.1, "C9": -0.1, "C11": -0.1, "C13": -0.1, "O15": -0.78}, "work_function_eV": {"clean": 5.15, "with_it": 4.44}, "d_band_centre_of_the_bonded_atoms_when_clean_eV": -1.73, "largest_move_of_a_slab_atom_Å": 0.22, "structure_Å": "Rh1 0.00 0.00 0.73; C2 2.21 -0.53 2.30; H3 2.02 -1.53 1.86; H4 1.29 0.12 2.24; H5 2.35 -0.66 3.39; C6 3.37 0.18 1.68; C7 4.69 -0.42 1.71; H8 4.86 -1.49 1.84; C9 5.68 0.59 2.03; H10 6.63 0.38 2.53; C11 4.99 1.86 2.10; H12 5.43 2.77 2.50; C13 3.57 1.64 1.94; H14 2.80 2.22 2.45; O15 -1.13 -1.46 1.53; Rh(s) 1.18 -0.82 -1.41; Rh(s) -0.97 0.93 -1.44; Rh(s) 1.44 1.74 -0.66; Rh(s) -2.35 -0.86 0.07; Rh(s) -0.27 -2.58 0.10; Rh(s) 3.57 0.02 -0.50; Rh(s) 6.08 0.90 0.01; Rh(s) 3.88 2.58 0.06"}}, "doubts": ["Some of these results are doubtful; see the notes after them."], "notes_on_the_results": {"doubts": ["RhO(MeCp)* has a ligand that touches its Rh only by another atom than the usual C, which is 3.45 Å away.", "RhO(MeCp)* is 0.24 eV higher in rev-vdW-DF2 in the lowest pose found with no bond past the usual limit."]}, "run_times": ["a search for a fragment's poses with the learned potential PET-MAD (87 atoms): 951 s on 16 vCPUs (AMD EPYC).", "a search for a step's saddles with the learned potential PET-MAD, 2 runs (87 atoms): 1,112 to 2,759 s each on 16 vCPUs (AMD EPYC 9755, Intel Xeon).", "rev-vdW-DF2 search for a saddle and its ends in our DFT code, with the learned potential PET-MAD choosing the steps, 3 runs (87 atoms): 364 to 3,410 s each on 16 vCPUs (AMD EPYC, Intel Xeon, Intel Xeon 6975P-C).", "rev-vdW-DF2 relaxation of a slab in our DFT code (72 atoms): 34 s on 16 vCPUs (AMD EPYC).", "rev-vdW-DF2 single point on a slab in our DFT code, with a search for lower electronic states, 3 runs (72 to 87 atoms): 25 to 725 s each on 16 vCPUs (AMD EPYC, AMD EPYC 9755).", "r²SCAN+rVV10 single point on a slab in our DFT code, with a search for lower electronic states, 2 runs (72 to 87 atoms): 122 to 372 s each on 16 vCPUs (AMD EPYC, AMD EPYC 9755).", "optB88-vdW single point on a slab in our DFT code, with a search for lower electronic states, 2 runs (72 to 87 atoms): 38 to 110 s each on 16 vCPUs (AMD EPYC, AMD EPYC 9755).", "RPBE single point on a slab in our DFT code, with a search for lower electronic states, 2 runs (72 to 87 atoms): 29 to 152 s each on 16 vCPUs (AMD EPYC, Intel Xeon Platinum 8259CL).", "searches for saddles and their ends with a learned potential, and not DFT (87 atoms): 31 s on one shared H100.", "rev-vdW-DF2 force constants of an adsorbate by finite differences in our DFT code, 3 runs (87 atoms): 1,033 to 1,398 s each on 16 vCPUs (AMD EPYC 9755)."]}